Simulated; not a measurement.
{"reaction": "B(nPr)3 → B(nPr)2 + nPr", "what": "Loss of nPr from tripropylborane as a radical, in the gas", "ligands": {"nPr": "propyl"}, "about": "Each species is calculated as one uncharged molecule in vacuum, in its lowest form found, whatever its form in a real solid, liquid or vapour. Molecules are chosen to fill series, and some have never been made.", "series": ["Loss of nPr from M(nPr)3 as a radical, in the gas", "Loss of X from BX3 as a radical, in the gas", "Loss of nPr from B(nPr)Z2 as a radical, in the gas"], "method": {"program": "The DFT code, in Gaussian basis sets, with all electrons and scalar relativity (X2C).", "structures": "Shapes, conformers and spins were searched with the learned potential OrbMol-v2. The lowest few of each spin were then relaxed in PBE0-D3(BJ), which also gave the harmonic vibrations. That used x2c-TZVPPall on C and H, and the energies' basis on other atoms.", "energies": "Single points on those structures, each with a search for lower electronic states, in x2c-TZVPPall (quadruple zeta from K on) with added diffuse functions, and with no counterpoise correction. Open shells are unrestricted, and so is a singlet where that lowers it. Each species has the spin that is lowest in ωB97M-V, which is the main method. ωB97M(2) is a double hybrid.", "CCSD(T)": "On restricted Hartree–Fock orbitals, in x2c-TZVPPall, plus MP2's change on going to x2c-QZVPPall with added diffuse functions. Hf to Hg instead have cc-pwCVTZ-PP and cc-pwCVQZ-PP, with core potentials. The valence is correlated, with any shells just under it, and the rest is frozen. It isn't extrapolated to a complete basis.", "thermal_terms": "An ideal gas at 1 bar, of rigid rotors with PBE0-D3(BJ)'s unscaled harmonic vibrations. The entropy of modes under about 100 cm⁻¹ is damped by Grimme's formula. Only one conformer counts, so entropies and free energies of floppy molecules are rough. All the methods share these terms, and the spin–orbit shift.", "charges_and_bond_orders": "Intrinsic charges and spin populations come from the DFT code's own form of intrinsic atomic orbitals, and bond orders are Wiberg–Mayer indices in similar orbitals.", "spin_orbit_coupling": "Only degenerate radicals' first-order lowering is counted, from their PBE0 orbitals, or for a free atom from the DFT code's built-in PBE atom."}, "check_against_measurements": "This reaction counts as unchecked, as the check had too few cases like it. On 36 measured main-group bond enthalpies (nearly all to H, halogens or alkyls, and none of them to Ga or In), ωB97M-V is off by a mean of 10 kJ/mol (3.1%), and passes the marks that were set beforehand.", "check_of_the_search": "Of 139 random reactions that were searched again, with 2.5 times the effort and other random starts, 0 of 263 species and 2 of 32 saddles came out over 4 kJ/mol lower. The largest fall in a barrier was 41 kJ/mol (13%). The reaction enthalpies moved by a mean of 0.1 kJ/mol (0.04%). That leaves out 1 whose repeat hadn't ended.", "products_less_reactants": {"enthalpy_at_298_K_kJ_per_mol": {"ωB97M-V": 421.6, "PBE0-D3(BJ)": 397.5, "r²SCAN-D4": 377.4, "ωB97M(2)": 419.3, "CCSD(T)": 413.4}, "agreement": "The 5 values agree on its sign. They span 44 kJ/mol, or 10% of ωB97M-V's.", "its_parts_kJ_per_mol": {"ωB97M-V electronic energy": 439.9, "spin–orbit shift": 0.0, "PBE0-D3(BJ) zero-point energy": -22.4, "heating to 298 K": 4.2}, "PBE0-D3(BJ)_entropy_at_298_K_J_per_mol_K": 203, "ωB97M-V_Gibbs_energy_at_1_bar_kJ_per_mol": {"298 K": 361, "500 K": 318, "700 K": 276}, "D3(BJ)_dispersion's_part_of_PBE0's_value_kJ_per_mol": 16.4}, "the_broken_bond_in_PBE0-D3(BJ)": {"ligand": "nPr", "distances_Å": {"B–C": 1.575}, "bond_order": 1.01, "relaxed_force_constant_N_per_m": 352, "ligand's_intrinsic_charge_e": -0.12, "ligand's_Bader_charge_e": -0.66, "electronic_energy_to_part_the_unrelaxed_fragments_kJ_per_mol": 470, "their_relaxation_afterwards_kJ_per_mol": {"the rest": -11, "the ligand": -43}}, "ceilings_on_the_rate": {"method": "A rough ceiling, as no path was searched: the equilibrium constant, times the rate at which the two products would rejoin if every collision of hard spheres 5 Å across did so, and at most kT/h. A barrier to rejoining, a change of spin or the need to line up makes the real rate lower, perhaps by powers of ten. It's the forward rate alone, in the high-pressure limit, so a small molecule at a reactor's pressure can be far slower, and a surface far faster. The rates aren't checked against measurements, and an error of 10 kJ/mol changes one 8-fold at 300 °C. The methods share their entropies, whose error can be tenfold too, and isn't in the spread.", "200 °C": {"log10_of_the_rate_per_s": {"ωB97M-V": -25.9, "PBE0-D3(BJ)": -23.3, "r²SCAN-D4": -21.1, "ωB97M(2)": -25.7, "CCSD(T)": -25.0}, "spread_across_methods_in_powers_of_ten": 4.9, "in_ωB97M-V": {"set_by": "the products' parting", "ΔH_kJ_per_mol": 422, "log10_of_the_prefactor_of_exp(−ΔH/RT)_per_s": 20.6}}, "300 °C": {"log10_of_the_rate_per_s": {"ωB97M-V": -17.8, "PBE0-D3(BJ)": -15.6, "r²SCAN-D4": -13.8, "ωB97M(2)": -17.6, "CCSD(T)": -17.1}, "spread_across_methods_in_powers_of_ten": 4.0, "in_ωB97M-V": {"set_by": "the products' parting", "ΔH_kJ_per_mol": 422, "log10_of_the_prefactor_of_exp(−ΔH/RT)_per_s": 20.6}}, "400 °C": {"log10_of_the_rate_per_s": {"ωB97M-V": -12.1, "PBE0-D3(BJ)": -10.2, "r²SCAN-D4": -8.7, "ωB97M(2)": -11.9, "CCSD(T)": -11.4}, "spread_across_methods_in_powers_of_ten": 3.4, "in_ωB97M-V": {"set_by": "the products' parting", "ΔH_kJ_per_mol": 421, "log10_of_the_prefactor_of_exp(−ΔH/RT)_per_s": 20.6}}}, "species": [{"species": "B(nPr)3", "name": "tripropylborane", "formula": "C9H21B", "spin": "singlet", "starts_relaxed": {"by the learned potential": 48, "by DFT, until clearly higher": 2}, "in_PBE0-D3(BJ)": {"bonds_to_the_centre": [{"ligand": "nPr", "count": 3, "distances_Å": {"B–C": 1.575}, "bond_order": 1.01, "relaxed_force_constant_N_per_m": 352, "ligand's_intrinsic_charge_e": -0.12}], "angles_degrees": {"C–B–C": [119, 120, 121]}, "centre's_charge_e": {"intrinsic": 0.36, "Bader": 1.98}, "dipole_moment_D": 0.3, "highest_filled_level_eV": -7.77, "orbital_gap_eV": 7.46, "zero_point_energy_kJ_per_mol": 749.5, "entropy_at_298_K_J_per_mol_K": 485, "strongest_harmonic_infrared_bands_[cm⁻¹,km/mol]": [[1374, 88], [2975, 50], [3038, 165], [3109, 194], [3117, 79]], "atoms_Å": "B 0.000 0.000 0.000; C -3.761 1.305 0.414; C -2.650 0.299 0.163; C -1.259 0.908 0.267; H -3.717 2.124 -0.308; H -3.672 1.744 1.410; H -4.750 0.847 0.338; H -2.783 -0.150 -0.827; H -2.743 -0.526 0.875; H -1.187 1.779 -0.401; H -1.131 1.354 1.265; C 1.423 -2.719 1.157; C 1.011 -2.453 -0.282; C -0.188 -1.517 -0.369; H 2.289 -3.381 1.216; H 1.677 -1.791 1.674; H 0.607 -3.188 1.712; H 1.856 -2.030 -0.834; H 0.782 -3.405 -0.770; H -1.032 -1.940 0.190; H -0.565 -1.482 -1.406; C 1.742 1.618 2.275; C 1.654 1.930 0.790; C 1.422 0.676 -0.046; H 2.568 0.932 2.479; H 0.827 1.142 2.637; H 1.904 2.519 2.870; H 0.850 2.651 0.615; H 2.577 2.427 0.476; H 1.526 0.927 -1.117; H 2.227 -0.042 0.139"}}, {"species": "B(nPr)2", "name": "dipropylboron", "formula": "C6H14B", "spin": "doublet", "⟨S²⟩_in_ωB97M-V": 0.751, "starts_relaxed": {"by the learned potential": 32, "by DFT, until clearly higher": 3}, "in_PBE0-D3(BJ)": {"bonds_to_the_centre": [{"ligand": "nPr", "count": 2, "distances_Å": {"B–C": 1.545}, "bond_order": 1.08, "relaxed_force_constant_N_per_m": 372, "ligand's_intrinsic_charge_e": -0.11}], "angles_degrees": {"C–B–C": [130]}, "centre's_charge_e": {"intrinsic": 0.21, "Bader": 1.38}, "centre's_intrinsic_spin_population": 0.89, "dipole_moment_D": 0.99, "highest_filled_level_eV": -4.94, "orbital_gap_eV": 3.93, "zero_point_energy_kJ_per_mol": 495.4, "entropy_at_298_K_J_per_mol_K": 402, "strongest_harmonic_infrared_bands_[cm⁻¹,km/mol]": [[2964, 47], [3002, 36], [3043, 90], [3106, 102], [3119, 73]], "atoms_Å": "B 0.000 0.000 0.000; C -1.262 -0.675 2.865; C -1.591 0.547 2.027; C -1.423 0.275 0.534; H -1.378 -0.478 3.932; H -0.230 -0.992 2.693; H -1.914 -1.515 2.609; H -0.935 1.373 2.314; H -2.614 0.872 2.235; H -1.728 1.161 -0.049; H -2.114 -0.518 0.208; C 2.068 1.014 -2.224; C 1.870 -0.431 -1.803; C 0.451 -0.690 -1.307; H 3.085 1.199 -2.575; H 1.876 1.688 -1.384; H 1.383 1.286 -3.031; H 2.100 -1.094 -2.643; H 2.577 -0.679 -1.007; H 0.322 -1.760 -1.066; H -0.278 -0.501 -2.110"}}, {"species": "nPr", "name": "propyl radical", "formula": "C3H7", "smiles": "[CH2]CC", "spin": "doublet", "⟨S²⟩_in_ωB97M-V": 0.753}], "run_times": ["search over shapes, conformers and spins, with the learned potential OrbMol-v2, 3 runs (10 to 31 atoms): 22 to 223 s each on 4 vCPUs (AMD EPYC).", "PBE0-D3(BJ) relaxations and vibrations, in the DFT code (31 atoms): 127 s on 16 vCPUs (AMD EPYC).", "single points in four functionals, with PBE0's charges and bond orders, in the DFT code (31 atoms): 112 s on 16 vCPUs (AMD EPYC).", "PBE0-D3(BJ) relaxations and vibrations, in the DFT code (21 atoms): 137 s on 8 vCPUs (AMD EPYC).", "single points in four functionals, with PBE0's charges and bond orders, in the DFT code (21 atoms): 131 s on 8 vCPUs (AMD EPYC).", "PBE0-D3(BJ) relaxations and vibrations, in the DFT code (10 atoms): 15 s on 4 vCPUs (AMD EPYC).", "single points in four functionals, with PBE0's charges and bond orders, in the DFT code (10 atoms): 35 s on 4 vCPUs (AMD EPYC).", "CCSD(T) in a triple-zeta basis, and MP2 in a quadruple-zeta one, in the DFT code (31 atoms): 29 s on one H200.", "CCSD(T) in a triple-zeta basis, and MP2 in a quadruple-zeta one, in the DFT code, in which at least one calculation stopped for want of memory (21 atoms): 173 s on 16 vCPUs (AMD EPYC).", "CCSD(T) in a triple-zeta basis, and MP2 in a quadruple-zeta one, in the DFT code (21 atoms): 870 s on 32 vCPUs (Intel Xeon).", "CCSD(T) in a triple-zeta basis, and MP2 in a quadruple-zeta one, in the DFT code (10 atoms): 22 s on 8 vCPUs (AMD EPYC).", "PBE0-D3(BJ) single points of the two unrelaxed fragments, in the DFT code (21 atoms): 15 s on 8 vCPUs (AMD EPYC)."]}